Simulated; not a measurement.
{"material": "HfO2 with Al on 3.12% of the cation sites, Y on 3.12% of the cation sites and compensating vacancies on 1.56% of the O sites, stress-free", "wanted": "its permittivity, stiffness and piezoelectric constants", "series": ["Fluorite oxides with 1 Al on cation sites, 1 Y on cation sites and 1 anion vacancy, in a cell of 32 formula units, stress-free: the host changes", "HfO2 with 1 Al on cation sites, 1 X on cation sites and 1 anion vacancy, in a cell of 32 formula units, stress-free: the element X changes", "HfO2 with n Al on cation sites, n Y on cation sites and n anion vacancies, in a cell of 32 formula units, stress-free: the number n changes"], "method": "Plane-wave PAW DFT in our DFT code, at 0 K, in a neutral periodic cell of 32 formula units, Hf30AlYO63, with a smooth cutoff centred at 570 eV (510 in HSE06). Structures were searched with the learned potential PET-MAD, and relaxed on the forces of r²SCAN+rVV10. The cations are in one fixed quasi-random arrangement. Vacancies and guest anions are on the lowest sites that a search of each stress-free phase found. The search for the tetragonal phase leans against forms in which Hf and Zr lose their eighth bond, so such a form can lie lower. The cell's edges are relaxed and its angles held, but for the monoclinic one. Values in r²SCAN, PBEsol, LDA and HSE06 are each relaxed again in that functional, on its own lattice. Gaps are between the last filled and the first empty level on four k-points that include Γ, after a search for lower electronic states. Optical permittivities and Born charges are by perturbation theory, on k-points that our DFT code refines. The ions' harmonic response, the stiffness and the Berry phases are by finite differences on the k-point (¼, ¼, ¼), and in HSE06 on those four points.", "definitions": "Permittivities are relative and at fixed strain, stiffnesses are at fixed field, and piezoelectric constants are the proper ones. All are those of one domain, with no part from moving walls, hopping defects or a change of phase. Axes 1, 2 and 3 are x, y and z, which lie along or near each cell's a, b and c. In the polar phase a is the long axis, and c points along the polarisation as counted from the fluorite structure. The tetragonal phase has a cell like the fluorite's, and its fourfold axis is that of its largest shift, which is usually a. d33f is along c, with the plane across it clamped. A mean is a third of the trace. The effective polar frequency is that at which one vibration with all the Born charges' strength would give the ions' part of the permittivity. The shifts are means along axis 3, for a field or a strain along it, and linearity is tested only there. Coordinations are Hoppe's effective ones.", "known_errors": ["Mean errors of r²SCAN+rVV10 against measurements at room temperature, with marks that were set beforehand: monoclinic and polar fluorites' static permittivity, 17% on 4 values (mark 25%); bulk yttria-stabilised zirconia's static permittivity, 21% on 4 values (mark 20%) and 44% on 1 change with doping, which misses; doped tetragonal and cubic films' static permittivity, 41% on 6 values (mark 25%), which misses; yttria-stabilised zirconia's optical permittivity, 9% on 1 value (mark 10%).", "For HfO2 and its alloys alone, the sizes were off by these amounts: static permittivity −31 to +145% (8 values).", "For ZrO2 and its alloys alone, the sizes were off by these amounts: static permittivity −11 to +27% (6 values); optical permittivity +9% (1 value).", "Laboratories differ by up to about half on these permittivities. Stiffnesses, piezoelectric constants, strained films and uncompensated vacancies weren't checked against measurements.", "Against denser k-meshes, in one or two doped cells, the semilocal permittivities, stiffnesses and e33 moved by 0.2% at most, and the shears' e by under 2%, but the one k-point splits tetragonal HfO2's two equal principal values by up to 6%.", "In 16 polar cells VASP, along our DFT code's patterns of shifts, differed on average by 2.9% in the ions' part of ε33, 3.7% in e33 and 0.6% in C33.", "In 3 doped hafnias, the standard deviation between two or three quasi-random arrangements was 0 to 2% in the monoclinic phase's mean static permittivity, 1 to 5% in the polar one's, 18 to 39% in the tetragonal one's and 7 to 43% in e33.", "In 5 doped zirconias, the standard deviation between two or three quasi-random arrangements was 0 to 1% in the monoclinic phase's mean static permittivity, 1 to 10% in the polar one's, 2 to 7% in the tetragonal one's and 3 to 32% in e33."], "doubts": ["Some of these results are doubtful; see the notes after them."], "phases": {"polar orthorhombic (Pca2₁)": {"mean_static_permittivity": {"r²SCAN+rVV10": 21.0, "r²SCAN": 21.7, "PBEsol": 22.4, "LDA": 21.2, "HSE06": 21.0}, "static_permittivity_11_22_33": {"r²SCAN+rVV10": [18.2, 22.6, 22.2], "r²SCAN": [18.7, 23.5, 23.0], "PBEsol": [19.4, 24.4, 23.3], "LDA": [18.5, 23.1, 21.9], "HSE06": [18.0, 22.6, 22.6]}, "mean_optical_permittivity": {"r²SCAN+rVV10": 4.63, "r²SCAN": 4.6, "PBEsol": 5.02, "LDA": 5.05, "HSE06": 4.32}, "e33_C_per_m2": {"r²SCAN+rVV10": -1.42, "r²SCAN": -1.33, "PBEsol": -1.37, "LDA": -1.49, "HSE06": -1.36}, "e31_C_per_m2": {"r²SCAN+rVV10": -1.69, "r²SCAN": -1.98, "PBEsol": -1.67, "LDA": -1.36, "HSE06": -2.04}, "e32_C_per_m2": {"r²SCAN+rVV10": -1.4, "r²SCAN": -1.4, "PBEsol": -1.38, "LDA": -1.36, "HSE06": -1.37}, "e15_C_per_m2": {"r²SCAN+rVV10": -0.23, "r²SCAN": -0.3, "PBEsol": -0.22, "LDA": -0.14, "HSE06": -0.33}, "e24_C_per_m2": {"r²SCAN+rVV10": 0.66, "r²SCAN": 0.64, "PBEsol": 0.7, "LDA": 0.75, "HSE06": 0.55}, "d33_pm_per_V": {"r²SCAN+rVV10": -2.1, "r²SCAN": -1.7, "PBEsol": -2.1, "LDA": -2.5, "HSE06": -1.9}, "d31_pm_per_V": {"r²SCAN+rVV10": -3.5, "r²SCAN": -5.0, "PBEsol": -3.5, "LDA": -2.0, "HSE06": -5.4}, "d32_pm_per_V": {"r²SCAN+rVV10": -1.6, "r²SCAN": -1.4, "PBEsol": -1.7, "LDA": -1.8, "HSE06": -1.1}, "d15_pm_per_V": {"r²SCAN+rVV10": -2.7, "r²SCAN": -4.1, "PBEsol": -2.8, "LDA": -1.6, "HSE06": -4.6}, "d24_pm_per_V": {"r²SCAN+rVV10": 7.5, "r²SCAN": 7.4, "PBEsol": 8.6, "LDA": 8.7, "HSE06": 6.3}, "d33f_pm_per_V": {"r²SCAN+rVV10": -3.57, "r²SCAN": -3.36, "PBEsol": -3.61, "LDA": -3.77, "HSE06": -3.42}, "C11_C22_C33_GPa": {"r²SCAN+rVV10": [360, 399, 398], "r²SCAN": [334, 397, 397], "PBEsol": [345, 381, 380], "LDA": [384, 400, 395], "HSE06": [324, 402, 401]}, "C23_C13_C12_GPa": {"r²SCAN+rVV10": [131, 106, 141], "r²SCAN": [129, 96, 131], "PBEsol": [127, 105, 136], "LDA": [136, 122, 155], "HSE06": [129, 90, 127]}, "C44_C55_C66_GPa": {"r²SCAN+rVV10": [89, 83, 124], "r²SCAN": [87, 75, 119], "PBEsol": [82, 77, 117], "LDA": [87, 87, 127], "HSE06": [89, 72, 118]}, "Hill_bulk_and_shear_moduli_GPa": {"r²SCAN+rVV10": [212, 109], "r²SCAN": [203, 105], "PBEsol": [204, 102], "LDA": [222, 109], "HSE06": [200, 105]}, "gap_eV": {"r²SCAN+rVV10": 4.23, "r²SCAN": 4.32, "PBEsol": 3.79, "LDA": 3.73, "HSE06": 5.48}, "lattice_constants_A": {"r²SCAN+rVV10": [5.238, 5.026, 5.062], "r²SCAN": [5.257, 5.038, 5.077], "PBEsol": [5.234, 5.026, 5.059], "LDA": [5.185, 4.986, 5.015], "HSE06": [5.256, 5.041, 5.079]}, "what_explains_them_in_r²SCAN+rVV10": {"volume_per_cation_site_A3": 33.31, "density_g_per_cm3": 10.092, "by_element": {"Al": {"coordination": 4.9, "bond_A": 1.882, "bader_charge_e": 2.58, "mean_born_charge_e": 3.1, "shift_against_O_pm_per_MV_per_cm": 0.66, "shift_against_O_pm_per_percent_of_strain": -1.36}, "Hf": {"coordination": 6.6, "bond_A": 2.126, "bader_charge_e": 2.73, "mean_born_charge_e": 5.16, "shift_against_O_pm_per_MV_per_cm": 0.73, "shift_against_O_pm_per_percent_of_strain": -1.01}, "Y": {"coordination": 6.8, "bond_A": 2.257, "bader_charge_e": 2.25, "mean_born_charge_e": 3.96, "shift_against_O_pm_per_MV_per_cm": 0.83, "shift_against_O_pm_per_percent_of_strain": -1.58}, "O": {"coordination": 3.3, "bond_A": 2.119, "bader_charge_e": -1.38, "mean_born_charge_e": -2.57}}, "largest_shear_stress_that_the_held_shape_leaves_GPa": 1.0, "anions'_mean_polar_shift_A": 0.256, "vacancies'_and_guest_anions'_sites": [{"what": "anion vacancy", "bonded_sites": ["Al", "Hf", "Hf"], "nearest_dopant_A": 2.0}], "effective_polar_frequency_per_cm": 305, "ions'_part_of_the_permittivity_33": {"linear": 17.6, "between fields of ±1 MV/cm": 17.7}, "with_the_ions_clamped": {"e33_C_per_m2": 0.57, "C33_GPa": 449}, "ions'_part_of_e33_C_per_m2": {"linear": -1.98, "between strains of ±0.5%": -1.99}}}, "tetragonal (P4₂/nmc)": {"mean_static_permittivity": {"r²SCAN+rVV10": 31.2, "r²SCAN": 30.8, "PBEsol": 31.5, "LDA": 37.4, "HSE06": 28.9}, "static_permittivity's_principal_values": {"r²SCAN+rVV10": [18.6, 36.0, 39.1], "r²SCAN": [18.5, 34.2, 39.7], "PBEsol": [19.8, 36.1, 38.7], "LDA": [19.9, 43.3, 48.9], "HSE06": [18.4, 31.7, 36.5]}, "mean_optical_permittivity": {"r²SCAN+rVV10": 4.63, "r²SCAN": 4.6, "PBEsol": 5.02, "LDA": 5.06, "HSE06": 4.32}, "Hill_bulk_and_shear_moduli_GPa": {"r²SCAN+rVV10": [182, 63]}, "gap_eV": {"r²SCAN+rVV10": 4.93, "r²SCAN": 4.95, "PBEsol": 4.37, "LDA": 4.36, "HSE06": 6.1}, "lattice_constants_A": {"r²SCAN+rVV10": [5.179, 5.064, 5.074], "r²SCAN": [5.205, 5.078, 5.087], "PBEsol": [5.173, 5.063, 5.075], "LDA": [5.11, 5.019, 5.031], "HSE06": [5.2, 5.08, 5.087]}, "share_of_Hf_and_Zr_with_eight_bonds_of_those_that_vacancies_allow": {"r²SCAN+rVV10": 0.57, "r²SCAN": 0.38, "PBEsol": 0.46, "LDA": 0.69, "HSE06": 0.42}, "what_explains_them_in_r²SCAN+rVV10": {"volume_per_cation_site_A3": 33.27, "density_g_per_cm3": 10.106, "by_element": {"Al": {"coordination": 4.0, "bond_A": 1.774, "bader_charge_e": 2.57, "mean_born_charge_e": 2.96, "shift_against_O_pm_per_MV_per_cm": 1.46}, "Hf": {"coordination": 6.5, "bond_A": 2.128, "bader_charge_e": 2.73, "mean_born_charge_e": 5.18, "shift_against_O_pm_per_MV_per_cm": 1.36}, "Y": {"coordination": 7.5, "bond_A": 2.316, "bader_charge_e": 2.26, "mean_born_charge_e": 3.97, "shift_against_O_pm_per_MV_per_cm": 1.21}, "O": {"coordination": 3.2, "bond_A": 2.117, "bader_charge_e": -1.38, "mean_born_charge_e": -2.58}}, "largest_shear_stress_that_the_held_shape_leaves_GPa": 0.5, "anions'_mean_tetragonal_shift_along_a_b_c_A": [0.29, 0.03, 0.02], "vacancies'_and_guest_anions'_sites": [{"what": "anion vacancy", "bonded_sites": ["Al", "Hf", "Hf", "Hf"], "nearest_dopant_A": 2.1}], "effective_polar_frequency_per_cm": 239, "ions'_part_of_the_permittivity_33": {"linear": 31.9, "between fields of ±1 MV/cm": 32.4}}}, "monoclinic (P2₁/c)": {"mean_static_permittivity": {"r²SCAN+rVV10": 17.3, "r²SCAN": 17.7, "PBEsol": 18.5, "LDA": 17.6, "HSE06": 17.1}, "static_permittivity's_principal_values": {"r²SCAN+rVV10": [14.8, 18.3, 19.0], "r²SCAN": [15.2, 18.7, 19.3], "PBEsol": [15.7, 19.6, 20.3], "LDA": [14.8, 18.5, 19.4], "HSE06": [14.8, 17.9, 18.5]}, "mean_optical_permittivity": {"r²SCAN+rVV10": 4.51, "r²SCAN": 4.48, "PBEsol": 4.87, "LDA": 4.9, "HSE06": 4.2}, "Hill_bulk_and_shear_moduli_GPa": {"r²SCAN+rVV10": [192, 102]}, "gap_eV": {"r²SCAN+rVV10": 4.39, "r²SCAN": 4.42, "PBEsol": 3.89, "LDA": 3.85, "HSE06": 5.53}, "lattice_constants_A": {"r²SCAN+rVV10": [5.252, 5.103, 5.176], "r²SCAN": [5.282, 5.125, 5.178], "PBEsol": [5.262, 5.107, 5.171], "LDA": [5.206, 5.059, 5.135], "HSE06": [5.289, 5.137, 5.172]}, "what_explains_them_in_r²SCAN+rVV10": {"angles_deg": [90.0, 90.0, 99.4], "volume_per_cation_site_A3": 34.21, "density_g_per_cm3": 9.828, "by_element": {"Al": {"coordination": 4.9, "bond_A": 1.907, "bader_charge_e": 2.59, "mean_born_charge_e": 3.32, "shift_against_O_pm_per_MV_per_cm": 0.53}, "Hf": {"coordination": 6.6, "bond_A": 2.123, "bader_charge_e": 2.72, "mean_born_charge_e": 5.1, "shift_against_O_pm_per_MV_per_cm": 0.51}, "Y": {"coordination": 6.7, "bond_A": 2.25, "bader_charge_e": 2.24, "mean_born_charge_e": 3.92, "shift_against_O_pm_per_MV_per_cm": 0.46}, "O": {"coordination": 3.4, "bond_A": 2.118, "bader_charge_e": -1.37, "mean_born_charge_e": -2.54}}, "largest_shear_stress_that_the_held_shape_leaves_GPa": 0.5, "vacancies'_and_guest_anions'_sites": [{"what": "anion vacancy", "bonded_sites": ["Al", "Hf", "Hf"], "nearest_dopant_A": 2.0}], "effective_polar_frequency_per_cm": 341, "ions'_part_of_the_permittivity_33": {"linear": 13.6, "between fields of ±1 MV/cm": 13.6}}}}, "changes": {"from": "HfO2, stress-free", "the polar phase's mean static permittivity": {"r²SCAN+rVV10": 0.1, "r²SCAN": 0.1, "PBEsol": 0.1, "LDA": 0.1, "HSE06": 0.2, "methods_agree_on_the_sign": "too close to tell"}, "the polar phase's e33, in C/m²": {"r²SCAN+rVV10": -0.02, "r²SCAN": -0.06, "PBEsol": -0.03, "LDA": -0.02, "HSE06": -0.06, "methods_agree_on_the_sign": "yes"}, "the polar phase's d33 with its plane clamped, in pm/V": {"r²SCAN+rVV10": -0.15, "r²SCAN": -0.26, "PBEsol": -0.19, "LDA": -0.13, "HSE06": -0.31, "methods_agree_on_the_sign": "yes"}, "the tetragonal phase's mean static permittivity": {"r²SCAN+rVV10": -48.4, "r²SCAN": -91.3, "PBEsol": -53.9, "LDA": -18.8, "HSE06": -52.4, "methods_agree_on_the_sign": "yes"}, "the monoclinic phase's mean static permittivity": {"r²SCAN+rVV10": 0.0, "r²SCAN": 0.1, "PBEsol": 0.3, "LDA": 0.1, "HSE06": 0.1, "methods_agree_on_the_sign": "too close to tell"}}, "r²SCAN+rVV10_structure_of_the_polar_phase": {"cell_A": [[10.475, 0.0, 0.0], [0.0, 10.053, 0.0], [0.0, 0.0, 10.123]], "fractional_positions": {"Al": "0.9477 0.9704 0.9669", "Hf": "0.9849 0.9905 0.5031; 0.0132 0.7601 0.7550; 0.0199 0.7597 0.2486; 0.9856 0.4871 0.0012; 0.9847 0.4950 0.5032; 0.0144 0.2571 0.7517; 0.0127 0.2656 0.2674; 0.7600 0.9939 0.7432; 0.7767 0.9914 0.2429; 0.7328 0.7547 0.0017; 0.7347 0.7592 0.4972; 0.7686 0.4924 0.2514; 0.7388 0.2558 0.0004; 0.7337 0.2579 0.5006; 0.4831 0.9917 0.0021; 0.4841 0.9886 0.5008; 0.5149 0.7600 0.7516; 0.5181 0.7599 0.2526; 0.4896 0.4941 0.0001; 0.4844 0.4899 0.5000; 0.5170 0.2592 0.7484; 0.5210 0.2572 0.2502; 0.2624 0.9937 0.7545; 0.2670 0.9900 0.2555; 0.2321 0.7596 0.0045; 0.2332 0.7592 0.5052; 0.2645 0.4982 0.7490; 0.2681 0.4929 0.2487; 0.2529 0.2635 0.9903; 0.2358 0.2587 0.5017", "Y": "0.7635 0.4930 0.7504", "O": "0.8525 0.8566 0.8683; 0.8828 0.8531 0.6217; 0.8683 0.8552 0.3688; 0.8942 0.8551 0.1126; 0.9389 0.5951 0.8327; 0.8210 0.5924 0.5578; 0.9376 0.5873 0.3175; 0.8173 0.5865 0.0709; 0.8765 0.3449 0.8815; 0.8863 0.3502 0.6222; 0.8681 0.3558 0.3784; 0.8886 0.3516 0.1305; 0.9330 0.0826 0.8147; 0.8160 0.0878 0.5659; 0.9385 0.0901 0.3214; 0.8461 0.0907 0.0620; 0.6080 0.9020 0.8741; 0.6314 0.8916 0.6235; 0.6184 0.8960 0.3744; 0.6404 0.8947 0.1245; 0.6750 0.6688 0.8292; 0.5692 0.6573 0.5724; 0.6844 0.6600 0.3189; 0.5668 0.6602 0.0754; 0.6133 0.3859 0.8804; 0.6266 0.3881 0.6196; 0.6182 0.3933 0.3738; 0.6401 0.3926 0.1252; 0.6842 0.1603 0.8202; 0.5695 0.1532 0.5732; 0.6903 0.1595 0.3156; 0.5744 0.1541 0.0739; 0.3589 0.8611 0.8780; 0.3813 0.8572 0.6281; 0.3679 0.8531 0.3781; 0.3904 0.8574 0.1267; 0.4323 0.5930 0.8226; 0.3193 0.5908 0.5710; 0.4338 0.5885 0.3185; 0.3165 0.5863 0.0703; 0.3698 0.3623 0.8701; 0.3819 0.3549 0.6240; 0.3665 0.3549 0.3726; 0.3929 0.3557 0.1217; 0.4255 0.0998 0.8304; 0.3174 0.0913 0.5770; 0.4355 0.0910 0.3238; 0.3078 0.0925 0.0760; 0.0960 0.8932 0.8958; 0.1319 0.8960 0.6346; 0.1177 0.8928 0.3838; 0.1475 0.8814 0.1402; 0.1850 0.6678 0.8202; 0.0699 0.6592 0.5779; 0.1856 0.6566 0.3279; 0.0754 0.6448 0.0812; 0.1227 0.3978 0.8764; 0.1345 0.3929 0.6270; 0.1184 0.3973 0.3773; 0.1350 0.3577 0.1241; 0.1755 0.1566 0.8340; 0.0689 0.1584 0.5715; 0.1804 0.1581 0.3218"}}, "notes_on_the_results": {"doubts": ["In every method the tetragonal cell has distorted with the cell's own period, and only 38 to 69% of the Hf and Zr that could have eight bonds keep them. That can halve its permittivity."]}, "run_times": ["one phase's search with PET-MAD, and its r²SCAN+rVV10 relaxations in our DFT code, 6 runs (95 atoms): 748 to 2,141 s each on 8 vCPUs (AMD EPYC, Intel Xeon).", "r²SCAN+rVV10 relaxations and responses to fields and strains, for 3 phases, in our DFT code (95 atoms): 6,503 s on 16 vCPUs (Intel Xeon).", "the phases relaxed again in r²SCAN, in our DFT code, with steps from PET-MAD (95 atoms): 498 s on 8 vCPUs (Intel Xeon).", "r²SCAN relaxations and responses to fields and strains, for 3 phases, in our DFT code (95 atoms): 2,217 s on 16 vCPUs (AMD EPYC).", "the phases relaxed again in PBEsol, in our DFT code, with steps from PET-MAD (95 atoms): 108 s on 8 vCPUs (AMD EPYC).", "PBEsol relaxations and responses to fields and strains, for 3 phases, in our DFT code (95 atoms): 1,430 s on 16 vCPUs (AMD EPYC).", "the phases relaxed again in LDA, in our DFT code, with steps from PET-MAD (95 atoms): 163 s on 8 vCPUs (AMD EPYC).", "LDA relaxations and responses to fields and strains, for 3 phases, in our DFT code (95 atoms): 1,425 s on 16 vCPUs (AMD EPYC).", "HSE06 relaxations and responses to fields and strains, for 3 phases, in our DFT code (95 atoms): 524 s on one H100."]}